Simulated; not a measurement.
{"formula": "Zn3In2S6", "space_group": "P3m1", "property": "point defect", "of": {"defect": "In vacancy", "site": ["In", "1b", "1/3", "2/3", 0.1845]}, "method": {"name": "r²SCAN+rVV10 supercell at one k-point, searched from several starting structures in PBEsol, corrected for its size, and set against HSE06's band edges", "program": "VASP 6.6.1, with our DFT code for the band edges and the permittivity, and pydefect 0.10.1 for the correction", "known_error": "This sort of defect wasn't checked systematically, but donors' levels deeper than 0.1 eV were 0.4 eV from measured ones on average, and anion vacancies' 0.6 eV; formation energies were 0.5 eV off for Schottky and Frenkel pairs, nearly all in halides, and a like calculation of neutral oxygen vacancies was 0.8 eV off."}, "notes": ["Charges from +1 to −3 were calculated, in a supercell of 77 atoms whose images lie 10.2 Å apart. There, at one mean-value k-point, away from Γ, VASP relaxed 20 defect structures with PBEsol, and then, with r²SCAN+rVV10, the best at each charge that the defect held. A relaxation stops, often at its first step in the second functional, once it is predicted to gain under 4 meV more in the first or 8 meV in the second, and that gain is counted. One that runs out of steps may have up to 50 meV left. The size correction (after Kumagai and Oba) uses a static permittivity of 11.4 to 13.0 by axis, from our DFT code's perturbation theory with r²SCAN. That functional gives this crystal a direct gap of only 0.33 eV, so the permittivity is a rough one, from a coarse k-mesh that avoids the points of high symmetry. Of two sites it is on the one that is lowest at a charge of −3, by 2.83 eV in PBEsol. Its other charges were started only there, and on another site its levels may differ.", "At a charge of −1 or above, the vacancy's holes can bond the anions around it in many ways. So further starting structures brought those anions together, or moved one towards the empty site. The most promising new structures, if any, were also relaxed in r²SCAN+rVV10, and count where it finds them clearly lower. A still lower one isn't ruled out.", "Only the nearest neighbours are listed, so longer bonds may be left out."], "caution": "Some of these results are doubtful; see the notes after them.", "structure": {"cell": {"a": 3.859, "c": 18.157}, "sites": [["Zn", "1a", 0, 0, 0], ["Zn", "1a", 0, 0, 0.4221], ["Zn", "1b", "1/3", "2/3", 0.5892], ["In", "1b", "1/3", "2/3", 0.1845], ["In", "1c", "2/3", "1/3", 0.7957], ["S", "1a", 0, 0, 0.2401], ["S", "1a", 0, 0, 0.556], ["S", "1a", 0, 0, 0.8764], ["S", "1b", "1/3", "2/3", 0.0461], ["S", "1b", "1/3", "2/3", 0.3847], ["S", "1b", "1/3", "2/3", 0.7232]], "relaxed_in": "r²SCAN+rVV10", "starting_structure": "a calculated one from the Materials Project"}, "values": {"stable_charges": null, "transition_levels": null, "formation_energy_with_fermi_level_at_valence_band_top_eV": null, "formation_energy_with_fermi_level_in_mid_gap_eV": null}, "ground_state": {"method": "r²SCAN+rVV10", "program": "our DFT code", "energy_above_hull_meV_per_atom": 78, "magnetic_order": "none"}, "notes_on_the_results": {"notes": ["The band edges are HSE06's, by our DFT code, 0.8 eV apart. Aligned by the mean electrostatic potential, HSE06's valence-band top lies 0.33 eV below r²SCAN+rVV10's, and its conduction-band bottom 0.11 eV above r²SCAN+rVV10's, whose gap is 0.33 eV with the supercell's settings. Unless it is said below, a deep level stays put while those edges move, so its depth changes by that edge's shift.", "The defect's levels aren't settled, since the perfect crystal itself gains by the distortion that the defect sets off.", "What follows is what came out all the same, and none of it is settled. Started from the distortion around one of the defect's states, the perfect supercell falls by 1.42 eV in PBEsol, and each state's energy may hold a gain of that kind. As the Fermi level rises through the gap, the defect's charge goes from 0 to −1, then −3. (0/−1) isn't settled: at a charge of 0, its hole might trap itself in so polar a crystal, and no distortion that would trap it was calculated. (−1/−3) isn't settled: at a charge of −2, the search for a trapped hole found only one that has at most a quarter of its orbital on any one atom, and whose depth this method can't give. Whatever that state's energy, the charges −1 and −3 cross 0.44 eV above the valence-band top and 0.33 eV below the conduction-band bottom. The charge of −1 may not be stable at all, since the state at a charge of −2 may lie lower. It isn't known whether the defect can turn positive.", "At a charge of −3, its 4 nearest S (at first 2.45 to 2.51 Å away) move by up to 0.5 Å inwards. At a charge of −1, one S atom nearby moves 1.5 Å towards the site, and then has 1 S at 2.10 Å, while one other S atom moves 0.7 Å.", "At a charge of +1 it can rearrange, but the best such structure that was found misses being stable by 0.41 eV where it comes nearest: one In atom nearby moves 2.2 Å away from the site, and then has 6 S at 2.50 to 3.04 Å, while 3 other In atoms move 1.2 to 1.7 Å, and 4 atoms have between them formed 2 S–S bonds of 2.10 Å.", "Formation energy, not settled: −1.32 eV with the Fermi level in mid-gap (−1.02 eV or less at the valence-band top and −2.37 eV at the conduction-band bottom), under the conditions of growth that favour the defect most, with a chemical potential, counted from the element at 0 K, of −1.96 eV for In, in equilibrium with elemental S, solid ZnS from the Materials Project and solid ZnIn₂S₄ from the Materials Project. Under the conditions that favour it least, it costs 1.64 eV more. Where the energy is below zero, the defect would form until it had moved the Fermi level. These energies put the crystal 78 meV per atom above its competing phases of other formulas, so it is taken as level with them, which narrows the chemical potentials' range or fixes them.", "These further numbers aren't settled. By r²SCAN+rVV10's own states, at +1, 0, −1 and −3, (0/−1) lies 0.34 eV inside the valence band. At a charge of −2 the search for a trapped hole found one that is bound by 0.31 eV, but only 11% of it lies on its leading atom. The distortion that traps the hole costs 0.26 eV, so that its light would peak at 0.20 eV.", "The remaining notes are on the crystal's structure and ground state.", "In r²SCAN+rVV10, a gap as narrow as this crystal's is often half the real one, or less."]}, "run_times": {"this_property": ["Our DFT code, r²SCAN single point, 2 runs (11 atoms): 10 s (36 k-points) and 13 s (200 k-points) on 4 vCPUs (Intel Xeon).", "Our DFT code, r²SCAN single point with band energies (11 atoms, 144 k-points, bands at 79 k-points): 7 s on 16 vCPUs (AMD EPYC).", "Our DFT code, r²SCAN single point with band energies, 2 runs (11 atoms, 144 k-points): 8 s (bands at 4 k-points) and 13 s (bands at 12 k-points) on 4 vCPUs.", "Our DFT code, HSE06 single point with band energies (11 atoms, 98 k-points, bands at 1 k-point): 2.5 min on 16 vCPUs (AMD EPYC).", "Our DFT code, r²SCAN DFPT permittivity and Born charges with their ground state (11 atoms, 36 k-points): 5.3 min on 4 vCPUs (Intel Xeon 6975P-C).", "Our DFT code, r²SCAN DFPT Γ-point phonons with their ground state (11 atoms, 36 k-points): 65 min on 4 vCPUs (Intel Xeon Platinum 8259CL).", "pydefect, finite-size charge corrections, 25 runs: 2 to 3 s each on 4 vCPUs (AMD EPYC), summing to 66 s.", "Its runs, timed or not, include those on the perfect crystal, and any on an element, but not those behind its hull of competing phases."]}}